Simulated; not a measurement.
{"material": "amorphous In₅₅Zn₂₆W₁₉ oxide", "nominal_atomic_percent": {"In": 20.72, "O": 62.34, "W": 7.16, "Zn": 9.79}, "how_its_cells_were_made": "The learned potential PET-MAD-S 1.6 cooled 6 melts of about 98 atoms (starting temperature 3000 to 3500 K) at 65 to 77 K/ps, with its pressure corrected to DFT's, to 45% of their starting temperature, and then to 300 K in a few ps. VASP, in r²SCAN+rVV10 without spin, then relaxed each glass's atoms and volume at 0 K. Springs kept the hot anions from pairing. So fast a quench leaves more disorder than a real glass has, and the composition may really crystallise or unmix.", "cell": "Number 1 of 6. One cell's values scatter about the glass's.", "atoms_in_the_cell": {"In": 20, "O": 61, "W": 7, "Zn": 10}, "structure": {"method": "A learned potential's quench, last relaxed in r²SCAN+rVV10 by our DFT code.", "cubic_cell_side_angstrom": 10.805, "positions_angstrom": {"In": [[3.24, 3.16, 4.68], [1.64, 2.3, 9.93], [9.19, 3.62, 4.36], [9.22, 8.98, 3.74], [9.16, 3.2, 10.47], [6.03, 9.94, 1.89], [9.62, 0.21, 1.09], [9.21, 3.8, 7.45], [7.5, 8.06, 6.9], [4.73, 3.05, 9.16], [2.36, 10.57, 2.76], [6.17, 3.45, 5.95], [0.63, 4.15, 2.12], [5.44, 6.14, 3.62], [6.68, 5.59, 9.46], [8.66, 0.69, 6.74], [3.25, 5.42, 0.48], [5.44, 0.45, 6.74], [10.31, 9.3, 8.76], [7.23, 0.71, 9.67]], "O": [[1.31, 5.93, 8.98], [2.03, 8.39, 2.64], [1.34, 0.58, 5.37], [9.34, 7.54, 8.16], [1.71, 3.12, 6.21], [6.14, 9.92, 10.61], [0.22, 10.38, 2.53], [2.07, 4.79, 3.86], [2.13, 3.73, 0.77], [9.99, 2.31, 6.09], [1.13, 8.3, 7.63], [6.33, 9.91, 4.75], [3.87, 10.09, 1.34], [8.64, 4.83, 9.15], [9.71, 5.15, 3.04], [6.53, 7.45, 8.62], [0.54, 8.17, 10.19], [7.02, 1.54, 5.79], [5.96, 1.14, 2.4], [8.37, 2.1, 8.58], [2.78, 3.73, 8.73], [3.51, 1.7, 10.58], [0.33, 3.14, 8.36], [4.58, 9.35, 6.68], [5.08, 3.66, 2.14], [10.06, 5.13, 0.51], [10.59, 2.63, 3.21], [2.78, 5.42, 6.57], [3.51, 7.34, 4.64], [8.03, 4.42, 5.85], [8.09, 10.09, 2.38], [6.11, 2.47, 10.73], [5.34, 1.07, 8.69], [10.74, 1.85, 0.19], [3.62, 10.02, 4.31], [2.96, 9.62, 9.26], [7.72, 4.26, 1.15], [4.44, 2.17, 6.07], [4.96, 4.88, 10.31], [4.86, 4.61, 4.85], [8.98, 7.93, 5.46], [9.17, 0.04, 4.74], [7.34, 6.22, 2.85], [3.7, 7.19, 8.11], [5.37, 8.29, 2.99], [10.77, 5.21, 6.79], [5.72, 4.48, 7.77], [2.12, 1.11, 8.1], [9.63, 7.64, 2.06], [7.6, 2.75, 3.33], [8.89, 10.0, 10.15], [7.36, 10.11, 7.6], [1.31, 6.17, 1.93], [2.98, 7.38, 10.72], [0.74, 7.12, 4.69], [7.89, 6.82, 0.17], [8.16, 1.63, 0.74], [5.84, 7.21, 5.62], [2.74, 1.83, 3.12], [3.84, 6.25, 2.3], [10.5, 0.24, 7.65]], "W": [[6.59, 2.79, 1.68], [4.82, 8.89, 4.96], [1.59, 4.69, 7.62], [2.39, 7.98, 8.99], [2.08, 6.64, 3.65], [8.7, 6.06, 1.71], [0.95, 1.5, 6.84]], "Zn": [[10.11, 6.3, 9.56], [10.55, 7.19, 6.45], [4.7, 6.03, 6.85], [7.42, 0.77, 3.94], [0.69, 7.92, 1.24], [4.26, 10.72, 10.19], [3.57, 2.43, 1.53], [3.76, 8.15, 1.59], [10.72, 0.94, 4.0], [7.42, 8.53, 9.99]]}}, "density": {"method": "The volume that VASP's r²SCAN+rVV10 gave after the learned potential's quench.", "known_error": "It was 4% from the measured density (root mean square) in 45 oxide glasses and dense films.", "g_per_cm3": 6.86}, "thermal_conductivity": {"method": "Calculated by the harmonic theory of Allen and Feldman, in r²SCAN+rVV10 without spin, by our plane-wave PAW DFT code. That relaxed the cell's atoms again at its volume, to 0.003 eV/Å, and found its force constants by perturbation theory, at 500 eV and Γ. They were interpolated to 4×4×4 wavevectors, with the long-ranged forces of the Born charges. A mode's diffusivity sums its couplings to the others by the heat flux, and we gave that sum's delta function a Gaussian's standard deviation of 0.99 meV, which is four spacings of the lower half of the modes. The modes have Bose–Einstein statistics, and the structure is frozen at every temperature. Anharmonicity, the long free paths of sound waves, any electrons' heat and a film's interfaces are left out.", "known_error": "It usually reads low, and it failed its check on films. For about 55 bulk oxide glasses at room temperature, it gave a median 0.8 of the measured value, and 0.65 to 1.1 for eight in ten. About a quarter of those were measured as diffusivities, which we multiplied by our own heat capacities. For 19 oxide and nitride films the median was 0.8 too, but that range was 0.5 to 1.6, and it predicted the changes between one laboratory's films no better than assuming none. In–Zn and In–Ga–Zn oxides read 0.45 to 0.75, and no oxide of Hf or Zr could be checked. Other temperatures are nearly unchecked, and the cold values can be much lower still, as Si₃N₄'s was at 100 K.", "at_300_k_w_per_m_k": 0.747, "along_x_y_and_z_at_300_k_w_per_m_k": [0.742, 0.78, 0.72], "by_temperature_w_per_m_k": {"100 K": 0.426, "150 K": 0.554, "200 K": 0.642, "250 K": 0.704, "300 K": 0.747, "400 K": 0.801, "500 K": 0.831, "600 K": 0.849}}, "dielectric_response": {"method": "Perturbation theory in r²SCAN+rVV10 by our DFT code, on a shifted 2×2×2 mesh, with the ions' part from the harmonic modes at Γ. One soft mode can dominate that part in a cell.", "known_error": "These weren't themselves checked against measurements. In 356 oxide cells both constants were a median 2% above those of a method in VASP, whose static constant erred by about 25% against measured oxides. That one was 1.6 to 1.8 times too high for five of nine films with much La or Zr, and only 0.4 to 0.6 of the four highest measured constants, those of Nb₂O₅, SrTa₂O₆, LaLuO₃ and a bismuth borate.", "electronic_dielectric_constant": 4.44, "static_dielectric_constant": 19.2, "mean_born_charges_e": {"In": 3.35, "O": -2.19, "W": 6.18, "Zn": 2.33}}, "run_times": ["r²SCAN+rVV10 relaxation, perturbation theory with a field and Allen–Feldman sums in our DFT code (98 atoms): 609 s on 16 vCPUs (AMD EPYC)."]}